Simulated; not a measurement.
{"title": "Infrared bands of the groups that end fluorinated α-Al₂O₃(1-102), with 8.2 terminal F and 8.2 bridging F per nm²", "sort": "a face's ending", "surface": "fluorinated α-Al₂O₃(1-102), with 8.2 terminal F and 8.2 bridging F per nm²", "series": [{"series": "faces that are ended with F", "what_changes": "the surface", "here": "fluorinated α-Al₂O₃(1-102), with 8.2 terminal F and 8.2 bridging F per nm²"}], "method": {"structures": "The slab was cut from the bulk crystal, with 3 layers of five planes, of which the lowest is held. Some of the top layer's O were each exchanged for two F, at places that were sought with the learned potential PET-MAD and ranked in r²SCAN+rVV10. Its back has the same ending, which is held too. r²SCAN+rVV10 in our DFT code relaxed the slab. The periodic cell is 10.80 by 11.29 Å at 87°, with about 10 Å of vacuum along z. For this record each method relaxed all but the 60 held atoms again, in that same cell, by our quasi-Newton optimiser on VASP's forces, to 0.015 eV/Å unless a doubt says otherwise.", "dft": "Plane-wave PAW DFT in VASP 6.6.1, with a cutoff of 520 eV, the Γ point alone, Gaussian smearing of 0.01 eV, a dipole correction, and no spin unless a note says so. A value is r²SCAN+rVV10's unless it names another method.", "vibrations": "Each method's force constants are from central differences of its forces, at ±0.03 Å, or ±0.015 Å for an H on C, N, O, F or another H. Only the atoms whose positions are listed move: the top's ending groups, and usually the atoms that hold them. The others are held in place, and atoms that a translation of the slab relates share their constants.", "bands": "A band gathers nearby modes with one assignment, and gives their summed intensity and their mean wavenumber, weighted by the intensities of r²SCAN+rVV10's modes. Another method's modes, and those with every moving H replaced by D, are matched by overlap, and left out where that is poor. Modes under 300 cm⁻¹ aren't given, nor the slab's own, nor most that are dark because like groups move out of phase. A band's coupling is the kinetic energy that the held neighbours would have as free masses, as a share of its own. It's stated from 4%, where the band is less sure, and the band is left out from 8%, or from 30% for a ligand's own motion. Some that are given still lie among the slab's own phonons, and would mix with them.", "assignments": "Our code makes the assignments, by each bond's share of the potential energy and the bends' kinetic energies. Shares are rough for bends, and for bonds in a ring or a bridge, so a name with a share under half is unsure too. “On” lists a group's bonded neighbours, and a dash says nothing of a bond's order. Symmetric and antisymmetric compare a bridge's bonds to like atoms, and otherwise the like bonds of the atom that is named first. A skeletal bend changes the directions of the named atom's bonds to heavy atoms. Its share is scaled down above 1100 cm⁻¹, where such motion is mostly recoil. A force constant is the Cartesian one between the bond's two atoms, along the bond, and not a valence one.", "intensities": "An intensity is the usual double-harmonic one, per mole of cells, for only the named directions of the field. The normal one is from the slope of the whole cell's dipole, so it includes the slab's screening, and is that for a field in the vacuum. The in-plane one sums both directions, from PBEsol's Born charges by perturbation theory, with no dipole correction. These are rough on so few k-points, and what their sum misses zero by is taken off the slab's own heavy atoms."}, "known_errors": ["Against 27 measured bands of groups on oxides and nitrides, mostly as powders or films, r²SCAN+rVV10's wavenumbers (with anharmonicity for stretches of H, and otherwise harmonic) are a median 1.5% off, or 27 cm⁻¹, with 11 too high. 25 are within 6%, and the worst is 9% off. Of 24 differences of 20 cm⁻¹ or more between like bands, 19 have the right sign, and their median error is 60%. 2 more measured bands couldn't be matched with a calculated one. 1 hadn't finished, and couldn't turn the verdict. That missed our marks, which were a median of 2.5%, nine in ten within 6%, four signs in five, and differences to 50%.", "Intensities weren't checked on surfaces. In 21 measured bands of 8 small gases, r²SCAN+rVV10's are a median 18% off, and lie between 0.7 and 1.6 times the measured ones, which are themselves unsure by 10 to 20%.", "On 10 structures, letting one more shell of atoms move moved the bands above 1200 cm⁻¹ by a median of under 0.1% (at most 0.9%), and moved or split the lower ones by a median 0.7% (at most 7.4%). The former's intensities of over 10 km/mol changed by a median of under 1% (at most 87%).", "On 10 structures, a cutoff of 800 eV with finer grids (or on a metal a finer k-mesh and semicore shells) moved the bands above 1200 cm⁻¹ by a median 0.4% (at most 0.9%), and moved or split the lower ones by a median 0.2% (at most 2.1%). The former's intensities of over 10 km/mol changed by a median 3% (at most 25%).", "Wavenumbers are unscaled, and are for this one structure at rest, with its periodic images moving in phase. Overtones, Fermi resonances, line widths, temperature, other conformers and sites, and coupling to groups that are held are all left out."], "on_this_surface": {"moving_atoms": "Al₂₀F₂₀", "modes_given": "12 of 120", "bands": [{"assignment": "Al–F stretch of F on Al", "at": "F161 F162 F163 F164 F165 F166 F167 F168 F169 F170", "modes": 1, "harmonic_per_cm": {"r²SCAN+rVV10": 948, "rev-vdW-DF2": 913, "PBEsol": 920}, "normal_intensity_km_per_mol": {"r²SCAN+rVV10": 610, "rev-vdW-DF2": 550, "PBEsol": 530}, "in_plane_intensity_km_per_mol": {"PBEsol": 4.5}, "bond_Å": {"r²SCAN+rVV10": 1.625, "rev-vdW-DF2": 1.639, "PBEsol": 1.634}, "force_constant_eV_per_Å2": 31.3}, {"assignment": "Al–F stretch of F on Al", "at": "F161 F162 F163 F164 F165 F166 F167 F168 F169 F170", "modes": 9, "harmonic_per_cm": {"r²SCAN+rVV10": 886, "rev-vdW-DF2": 852, "PBEsol": 861}, "range_per_cm": [886, 908], "normal_intensity_km_per_mol": {"r²SCAN+rVV10": 0.1, "rev-vdW-DF2": 0.0, "PBEsol": 0.0}, "in_plane_intensity_km_per_mol": {"PBEsol": 100}, "bond_Å": {"r²SCAN+rVV10": 1.625, "rev-vdW-DF2": 1.639, "PBEsol": 1.634}, "force_constant_eV_per_Å2": 31.3}, {"assignment": "skeletal bend at Al on three F and three O", "at": "Al141 Al142 Al143 Al144 Al145 Al146 Al147 Al148 Al149 Al150", "share_percent": 20, "mixed_with": "motion of the slab's own bonds (43%); Al–F stretch of F on three Al (17%)", "coupling_percent": 5, "modes": 2, "harmonic_per_cm": {"r²SCAN+rVV10": 587, "rev-vdW-DF2": 567, "PBEsol": 569}, "normal_intensity_km_per_mol": {"r²SCAN+rVV10": 0.0, "rev-vdW-DF2": 0.3, "PBEsol": 0.0}, "in_plane_intensity_km_per_mol": {"PBEsol": 380}}], "strongest_left_out_for_their_coupling": ["antisymmetric Al–F stretch of F on three Al", "Al–F stretch of F on three Al", "skeletal bend at Al on three F and three O"], "agreement": "rev-vdW-DF2's wavenumbers lie a mean 3.6% below r²SCAN+rVV10's, and it agrees on the order of 1 of 1 pair of bands 20 to 200 cm⁻¹ apart. PBEsol's wavenumbers lie a mean 2.9% below r²SCAN+rVV10's, and it agrees on the order of 1 of 1 pair of bands 20 to 200 cm⁻¹ apart.", "positions_Å": "Al121 0.39 5.75 13.40; Al122 -10.19 -8.91 13.40; Al123 -0.47 9.13 13.40; Al124 -2.90 4.62 13.40; Al125 -6.90 -7.77 13.40; Al126 -4.47 -3.27 13.40; Al127 -2.04 1.24 13.40; Al128 -5.33 0.11 13.40; Al129 2.82 10.26 13.40; Al130 -7.76 -4.40 13.40; Al141 -0.87 3.16 15.00; Al142 -3.30 -1.35 15.00; Al143 1.56 7.67 15.00; Al144 -1.95 6.65 15.00; Al145 -9.24 -6.88 15.00; Al146 -5.73 -5.86 15.00; Al147 0.48 11.16 15.00; Al148 -8.16 -10.37 15.00; Al149 -4.38 2.14 15.00; Al150 -6.81 -2.37 15.00; F151 -2.02 4.61 15.11; F152 0.41 9.12 15.11; F153 -4.96 -2.53 15.11; F154 -2.53 1.98 15.11; F155 -0.10 6.49 15.11; F156 -4.45 0.10 15.11; F157 -6.88 -4.41 15.11; F158 -9.31 -8.91 15.11; F159 -7.39 -7.04 15.11; F160 2.32 11.00 15.11; F161 -0.46 3.04 16.57; F162 -2.27 6.93 16.57; F163 1.97 7.55 16.57; F164 -2.89 -1.47 16.57; F165 -9.56 -6.60 16.57; F166 -7.75 -10.48 16.57; F167 -5.32 -5.97 16.57; F168 0.16 11.44 16.57; F169 -4.70 2.42 16.57; F170 -7.13 -2.09 16.57"}, "run_times": ["r²SCAN+rVV10 relaxation in VASP, after a rough warm-up in PBEsol, 2 runs (170 atoms): 994 to 6,202 s each on 32 vCPUs (AMD EPYC).", "r²SCAN+rVV10 force constants and dipole derivatives by finite differences in VASP, after a rough warm-up in PBEsol, 4 runs (170 atoms): 3,272 to 4,138 s each on 32 vCPUs (AMD EPYC, Intel Xeon).", "rev-vdW-DF2 relaxation in VASP, after a rough warm-up in PBEsol (170 atoms): 4,689 s on 16 vCPUs (AMD EPYC).", "rev-vdW-DF2 force constants and dipole derivatives by finite differences in VASP, after a rough warm-up in PBEsol, 4 runs (170 atoms): 2,205 to 2,845 s each on 16 vCPUs (AMD EPYC).", "PBEsol relaxation in VASP, after a rough warm-up in PBEsol (170 atoms): 2,877 s on 16 vCPUs (AMD EPYC).", "PBEsol force constants and dipole derivatives by finite differences in VASP, after a rough warm-up in PBEsol, 4 runs (170 atoms): 1,560 to 1,743 s each on 16 vCPUs (AMD EPYC).", "PBEsol Born charges by perturbation theory in VASP, after a rough warm-up in PBEsol (170 atoms): 4,871 s on 16 vCPUs (Intel Xeon)."]}